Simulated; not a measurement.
{"property": "binding of a point defect to a dislocation", "host": "GaP", "host_structure": "zinc-blende", "dislocation": "30° Shockley partial", "burgers_vector": "1/6⟨112⟩, 2.23 Å long", "line": "⟨110⟩", "glide_plane": "{111}", "core": "Ga core", "form": "glide set, with its core atoms paired along the line", "defect": "P in place of Ga", "series": ["Substitutes for Ga, and its vacancy, at the 30° Shockley partial (Ga core) in GaP, by defect", "P in place of Ga at the dislocations of GaP, by dislocation"], "definition": "The defect's energy in the perfect crystal less that at its best place found at the core, each over the same cell without it, so that a positive value means attraction. The defect is defined by the atoms added and removed, and may take any shape. The main value has the Fermi level at the middle of each method's own gap, and on each side the charge that HSE06 makes stable there, among those found. The cores' own bands keep their filling.", "cell": "A periodic cell of 576 atoms, 15.4 Å long along the line, has two straight dislocations of opposite sign, joined by a ribbon of intrinsic stacking fault. Each lies 19 Å from the nearest other, and the cell was strained to cancel its mean stress, except along the line. The two cores are chemically unlike, and can carry opposite charges, which shifts each one's electrostatic potential. One dislocation takes the defect.", "method": "Plane-wave PAW DFT in our DFT code, at 0 K, with no vibrations or spin–orbit coupling. Every run has a cutoff of 330 eV (the middle of its fade, and below the program's default for many elements) and Gaussian smearing of 0.01 eV. r²SCAN relaxed the structures, at its own lattice. The values in HSE06 and a dielectric-dependent r²SCAN hybrid (10.7% exact exchange, which is 1/ε∞ in r²SCAN) are single points on those. Each supercell's energy follows our DFT code's search for lower electronic states, magnetic ones included. The reference is a perfect supercell of 576 atoms with the same length along the line. Forces are under 0.02 eV/Å, at the k-point (¼, ¼, ¼). Charged cells have Kumagai and Oba's correction, with r²SCAN's static permittivity (a mean of 11.4), and the two cells are aligned by the potential at the atoms farthest from the cores. A charge counts only where our own test finds its carriers bound to the defect, and not spread through the cell or along a core. A carrier that only a hybrid's own relaxation would trap is missed.", "search": "At the core the learned potential PET-MAD made 62 relaxations, from unlike sites and from random leaps. At each charge of the main search another learned potential relaxed 42 starts. DFT relaxed 20 structures: the lowest of those and some sites picked for their strain or bonding, and at other charges its own lowest and some with a bond opened. The perfect crystal was searched likewise, with 18 in DFT.", "known_errors": "This kind of calculation missed its small check against measurements. In Si, r²SCAN binds neutral O 44% and neutral B 90% more strongly than measured, and neutral Au 53% more weakly, though measurements average over sites. A weaker check of sites, mostly against images of nitride alloys, passed with 9 of 10: in eight cases in GaN, AlN and diamond (four from one experiment) r²SCAN puts the solute on the observed side of the core, as its size alone would, and in GaN it picks the dislocation that gathers more Al, but not the one that gathers more Mg. Binding energies in other hosts, and the charge levels, are unchecked. In 15 repeats, a cell with 1.8 times the atoms changed r²SCAN's binding by 0.025 eV (3%) on average, and by up to 0.08 eV (20%) for a charged dopant in GaAs. In 5, a longer line changed it by 0.016 eV (1%) on average. In 29 random cases, two searches from different seeds, one twice as wide and neither with exchanges of atoms, gave main values within 0.05 eV in 25. For a vacancy and an interstitial in SiC they differed by 0.6 and 0.7 eV (19 and 66%). In 6 cases the energy at some charge differed by over 0.1 eV, so the other charges and the levels are less sure. On 67 bindings in 14 semiconductors, r²SCAN in VASP differed by 0.024 eV (2%) on average, and at most by 0.18 eV (43%), for Cu in InP. That leaves out five in which VASP ended in another spin state, and those in which it gave no value. In 58 tests of r²SCAN, PBEsol and RPBE on small cells, these settings gave forces within 0.5% of those at 600 eV with the default cores.", "doubts": ["A charged defect's binding here includes the electrostatic potential of a charged line, which depends on the distance to the other core, and in a real crystal on its screening."], "charge": {"at_the_core": 2, "in_the_perfect_crystal": 1}, "binding_energy_eV": {"r²SCAN": 1.7, "HSE06": 1.9, "dielectric-dependent r²SCAN hybrid": 1.81}, "by_charge": {"+2": {"r²SCAN at the core": "3 P + 1 Ga at 2.21–2.69 Å, 0.0 μB", "r²SCAN in the perfect crystal": "4 P at 2.25 Å, 0.0 μB", "binding_eV": {"r²SCAN": 1.87, "HSE06": 1.92}}, "+1": {"r²SCAN at the core": "3 P + 1 Ga at 2.18–2.61 Å, 1.0 μB", "r²SCAN in the perfect crystal": "4 P at 2.26–2.59 Å, 1.0 μB", "binding_eV": {"r²SCAN": 1.69, "HSE06": 1.74}}, "0": {"r²SCAN at the core": "2 P + 1 Ga at 2.16–2.40 Å, 0.0 μB", "r²SCAN in the perfect crystal": "3 P at 2.22–2.23 Å, 0.0 μB", "binding_eV": {"r²SCAN": 1.57, "HSE06": 1.58}}, "−1": {"r²SCAN at the core": "not calculated", "r²SCAN in the perfect crystal": "3 P at 2.30–2.31 Å, 1.0 μB"}, "−2": {"r²SCAN at the core": "changes the other dislocation's bonds, probably by passing carriers to it", "r²SCAN in the perfect crystal": "3 P at 2.33–2.39 Å, 0.0 μB, and metastable, as freeing carriers to a band gains 0.18 eV"}}, "charge_levels": {"about": "Transitions between the charges that count, in eV above the perfect crystal's valence edge, so with no shallow, hydrogen-like ones. HSE06 has only the charges that r²SCAN makes stable, or nearly so, in or near its gap, at the core or in the crystal. The core's are given only within the window in which the clean core stays neutral, as judged by the clean array's bands and by opening a bond to trap two carriers.", "r²SCAN": {"crystal's_gap": 1.85, "in_the_perfect_crystal": {"+2/+1": 0.76, "+1/0": 1.01, "0/−1": 1.64}, "window": [0.42, 1.47], "at_the_core": {"+2/+1": 0.94, "+1/0": 1.12}, "binding_eV_with_the_Fermi_level_at_the_window's_ends": [1.87, 1.57]}, "HSE06": {"crystal's_gap": 2.23, "in_the_perfect_crystal": {"+2/+1": 1.1, "+1/0": 1.22, "0/−1": 2.04}, "window": [0.71, 1.96], "at_the_core": {"+2/+1": 1.28, "+1/0": 1.38}, "binding_eV_with_the_Fermi_level_at_the_window's_ends": [1.92, 1.58]}}, "by_place": {"about": "r²SCAN's binding at each unlike place that it relaxed, with the charge 0 there and in the perfect crystal. It leaves out 2 where the defect didn't hold that charge or the other dislocation changed, which may be lower.", "columns": ["x from the core's middle (Å)", "y", "the clean site's volume (% over the crystal's)", "nearest atoms", "binding (eV)"], "rows": [[0.3, 0.8, 1.2, "2 P + 1 Ga at 2.16–2.40 Å", 1.57], [-0.1, 0.8, 1.9, "2 P + 1 Ga at 2.17–2.41 Å", 1.56], [1.9, -2.6, 5.1, "3 P at 2.22–2.32 Å", 0.76], [-1.1, 3.7, -4.7, "4 P at 2.25–2.44 Å", 0.29], [-9.6, -8.9, 0.2, "4 P at 2.29–2.75 Å", "between the dislocations"]]}, "structures_in_r²SCAN": {"about": "Of the main states. Atoms are given in Å from the guest, with z along the line, and at the core y normal to {111}. The crystal's nearest neighbours are 2.36 Å apart. A Löwdin charge depends on its basis, and suits only a comparison of the two places.", "clean_core": {"period_ang": 7.71, "in_7.71_ang_of_line": {"rings_of_3_4_5_or_7_atoms": {"5": 3}, "atoms_without_their_four_usual_neighbours": {"Ga bonded to 1 Ga and 3 P": 2}}, "shortest_and_longest_bonds_ang": {"Ga–P": [2.32, 2.46], "Ga–Ga": [2.48, 2.48]}, "least_and_greatest_bond_angle_deg": [88, 128]}, "at_the_core": {"ang_from_the_core's_middle": 0.8, "side": "the extra half-plane's (compressed)", "clean_site's_Voronoi_volume_percent_over_the_crystal's": 1.9, "clean_site's_neighbours": {"Ga": 1, "P": 3}, "electron's_potential_energy_at_the_clean_site_over_the_far_atoms'_eV": 0.72, "nearest_atoms": "3 P + 1 Ga at 2.21–2.69 Å", "ang_off_its_site": 0.05, "host_atoms_that_moved_over_0.3_bonds": 0, "Lowdin_charge_e": 0.27, "moment_added_to_the_cell_muB": 0.0, "charge_correction_eV": 0.26, "atoms": ["P 0.00 0.00 0.00", "P -1.95 -0.97 -0.35", "P -0.03 2.14 -0.60", "P 1.80 -0.97 -0.94", "Ga 0.05 -0.03 2.69", "Ga 3.18 -0.25 0.93", "Ga -1.13 3.03 1.34", "Ga -3.16 -0.24 1.60", "P 2.07 -1.09 2.82", "Ga 2.23 2.92 -0.79", "Ga -1.71 -3.39 0.04", "Ga -3.06 -0.20 -2.37", "P 0.03 2.23 3.19", "Ga -1.09 2.89 -2.61", "Ga 1.67 -3.41 -1.40", "P 3.30 2.12 1.11", "P -1.92 -1.02 3.48", "P -3.27 2.12 1.47"]}, "in_the_perfect_crystal": {"nearest_atoms": "4 P at 2.26–2.59 Å", "ang_off_its_site": 0.07, "host_atoms_that_moved_over_0.3_bonds": 0, "Lowdin_charge_e": 0.29, "moment_added_to_the_cell_muB": 1.0, "guest's_Hirshfeld_moment_muB": 0.18, "charge_correction_eV": 0.06, "atoms": ["P 0.00 0.00 0.00", "P 1.07 -0.75 -1.85", "P -2.13 -0.75 -0.02", "P 0.00 2.26 -0.01", "P 1.23 -0.87 2.11", "Ga -3.26 0.00 1.99", "Ga -1.09 3.08 1.99", "Ga -2.14 -3.18 0.05", "Ga 2.28 3.08 0.05", "Ga 3.37 0.00 -1.82", "Ga 1.13 -3.18 -1.82", "Ga -0.01 0.01 -3.84", "Ga -1.11 3.13 -1.94", "Ga -3.32 0.01 -1.94", "Ga 0.05 -0.04 3.96", "Ga 3.42 -0.04 2.02", "Ga 1.17 -3.21 2.02"]}}, "run_times": ["r²SCAN relaxation of the host alone in the dipole's cell, with a search for lower electronic states, in our DFT code (576 atoms): 46 s on one H200.", "a search of a defect's sites and shapes, with the learned potential PET-MAD, 2 runs (576 atoms): 167 s each on 16 vCPUs (Intel Xeon).", "r²SCAN relaxation of the defect in the dipole's cell, with a search for lower electronic states, in our DFT code, 20 runs (576 atoms): 43 to 96 s each on one H100.", "relaxations with a learned potential, and not DFT, 9 runs (576 atoms): 5 to 9 s each on one shared H100.", "HSE06 single point of the defect in the dipole's cell, with a search for lower electronic states, in our DFT code, 3 runs (576 atoms): 87 to 110 s each on one H100.", "HSE06 single point of the host alone in the dipole's cell, with a search for lower electronic states, in our DFT code (576 atoms): 86 s on one H100.", "r²SCAN relaxation of carriers that the clean core traps, in the dipole's cell, with a search for lower electronic states, in our DFT code, 2 runs (576 atoms): 43 to 76 s each on one H100.", "HSE06 single point of carriers that the clean core traps, in the dipole's cell, with a search for lower electronic states, in our DFT code (576 atoms): 87 s on one H100.", "dielectric-dependent r²SCAN hybrid single point of the defect in the dipole's cell, with a search for lower electronic states, in our DFT code (576 atoms): 116 s on one H100.", "dielectric-dependent r²SCAN hybrid single point of the host alone in the dipole's cell, with a search for lower electronic states, in our DFT code (576 atoms): 116 s on one H200.", "r²SCAN relaxation of the host alone in the perfect supercell, with a search for lower electronic states, in our DFT code (576 atoms): 35 s on one H200.", "r²SCAN relaxation of the defect in the perfect supercell, with a search for lower electronic states, in our DFT code, 18 runs (576 atoms): 42 to 140 s each on one H100.", "HSE06 single point of the defect in the perfect supercell, with a search for lower electronic states, in our DFT code, 5 runs (576 atoms): 88 to 107 s each on one H100.", "HSE06 single point of the host alone in the perfect supercell, with a search for lower electronic states, in our DFT code (576 atoms): 79 s on one H200.", "dielectric-dependent r²SCAN hybrid single point of the defect in the perfect supercell, with a search for lower electronic states, in our DFT code (576 atoms): 139 s on one H100.", "dielectric-dependent r²SCAN hybrid single point of the host alone in the perfect supercell, with a search for lower electronic states, in our DFT code (576 atoms): 112 s on one H200."]}